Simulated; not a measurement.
{"formula": "CsFePO4·6H2O", "space_group": "P1", "property": "magnetic ground state among collinear orders", "method": {"name": "r²SCAN+U (U = 2.5 eV on Fe)", "program": "dft", "known_error": "On oxides and halides with a U in our tests, it told rightly whether a magnet has a net moment or is an antiferromagnet in 158 of 184, missed measured ordered moments by 0.3 μB on average, and gave an order to 10 of 11 that really have none. Its competing phases and elements may have used any of our builds. Put on one zero, their energies agreed within 0.13 meV per atom in nine of ten, but about one magnetic run in fifty ended in another state."}, "notes": ["The moments are spins alone, and a site's is that within a sphere whose radius is about 0.4 of its atom's shortest bond.", "In our tests on oxides, the gap in r²SCAN with a U missed measured ones by 0.5 eV on average, and was about as often too wide as too narrow."], "caution": "Some of these results are doubtful; see the notes after them.", "structure": {"cell": {"a": 7.031, "b": 7.032, "c": 7.015, "alpha": 90.45, "beta": 61.25, "gamma": 61.09}, "sites": [["Cs", "1a", 0.0045, 0.0087, -0.0123], ["Fe", "1a", 0.5031, 0.7619, 0.2331], ["H", "1a", 0.0217, 0.5165, 0.874], ["H", "1a", 0.0185, 0.5146, 0.1093], ["H", "1a", 0.3767, 0.1271, 0.5284], ["H", "1a", 0.3734, 0.5143, 0.0864], ["H", "1a", 0.3923, 0.1545, 0.0999], ["H", "1a", 0.4116, 0.4675, 0.4787], ["H", "1a", 0.6022, 0.898, 0.5313], ["H", "1a", 0.605, 0.508, 0.8518], ["H", "1a", 0.6228, 0.9228, 0.8719], ["H", "1a", 0.6428, 0.4681, 0.4743], ["H", "1a", 0.9823, 0.8964, 0.4921], ["H", "1a", 0.9851, 0.1284, 0.4911], ["P", "1a", 0.0027, 0.5051, 0.5008], ["O", "1a", 0.0893, 0.9602, 0.4198], ["O", "1a", 0.174, 0.4253, 0.236], ["O", "1a", 0.1795, 0.4169, 0.5935], ["O", "1a", 0.4623, 0.9604, 0.5015], ["O", "1a", 0.463, 0.592, 0.0169], ["O", "1a", 0.5291, 0.988, 0.039], ["O", "1a", 0.5565, 0.4891, 0.3919], ["O", "1a", 0.8267, 0.7696, 0.5908], ["O", "1a", 0.8302, 0.4086, 0.5814], ["O", "1a", 0.9142, 0.5884, 0.0428]], "relaxed_in": "r²SCAN+U (U = 2.5 eV on Fe)", "starting_structure": "a calculated one from the Alexandria database"}, "values": {"magnetic_order": "ferromagnetic", "kind_of_order_is_decided_in_this_method": false, "net_moment_μB_per_formula_unit": 4.0, "magnetisation_T": 0.18, "site_moments_μB": {"Fe": 3.52}, "list_of_orders": [{"order": "spins opposed in all of the Fe–Fe pairs at 7.01 Å, half at 7.03 Å and half at 7.15 Å", "energy_meV_per_magnetic_atom": -0.1}, {"order": "spins opposed in none of the Fe–Fe pairs at 7.01 Å, half at 7.03 Å and all at 7.15 Å", "energy_meV_per_magnetic_atom": 0.0}, {"order": "spins opposed in all of the Fe–Fe pairs at 7.01 Å, all at 7.03 Å and none at 7.15 Å", "energy_meV_per_magnetic_atom": 0.0}, {"order": "spins opposed in all of the Fe–Fe pairs at 7.01 Å, half at 7.03 Å and all at 7.15 Å", "energy_meV_per_magnetic_atom": 0.0}, {"order": "parallel spins", "energy_meV_per_magnetic_atom": 0}]}, "ground_state": {"method": "r²SCAN+U", "program": "dft", "energy_above_hull_meV_per_atom": 0}, "notes_on_the_results": {"notes": ["By their coarse meshes of k-points, the list's energies can be several meV off.", "The lowest calculated mixture of competing phases rests on the fitted energy of Fe, with which that metal's compounds are usually off by 0.1 eV for each of its atoms, and seldom by over 0.3. Alloys and other metal-rich compounds of Fe are left out in r²SCAN+U, and one of them might lower the mixture.", "The magnetic order is undecided, since the lowest states are too close to rank with confidence. One of them has opposed spins and no net moment, and the values are for another. The spins lie 7.0 Å or more apart and hardly couple, so they would be paramagnetic at all but the lowest temperatures.", "No state is clearly lower than this one, of those found from nine collinear starts. The list's distances and energies, per Fe, are from rougher runs with fewer k-points, on the structure relaxed from parallel spins. With the full k-points, and relaxed only where that promised a gain, the best other state lies 0.1 meV per Fe lower. That is so slight that parallel spins are shown by convention. The list leaves out further states, from 0.0 up.", "The electrons with a U may settle in several states, and this is the lowest that a search found in this cell."]}}